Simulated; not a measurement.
{"formula": "Ba3Ag2Sn9", "space_group": "Immm", "property": "Mössbauer parameters", "of": {"nucleus": "119Sn"}, "method": {"name": "r²SCAN", "program": "dft", "known_error": "In our tests its isomer shifts missed 27 measured ones by 0.12 mm/s on average, and its splittings were typically a quarter off, and too large for tin(II)."}, "notes": ["The parameters are for atoms at rest. Velocities are for the γ ray of 23.87 keV. The splitting has the sign of eQVzz, for the excited level's tabulated quadrupole moment Q of −132 mb (Stone, IAEA, INDC(NDS)-0833, 2021). A site's number counts its element's sites in the structure's order.", "The isomer shift is against CaSnO₃ or SnO₂, from the density at the nucleus by a straight line that is fitted to the measured shifts of 27 sites. How well it ranks similar crystals hasn't been tested.", "Spin–orbit coupling is left out, which can move the gradients at and beside Sn. In our tests it moved some heavy elements' by next to nothing, and Bi's in Bi₂Se₃ by over half.", "The remaining notes are on the crystal's structure and ground state.", "r²SCAN puts grey tin, the reference for Sn, about 0.1 eV per atom too far below white tin, the metal (against the real difference in Mehl et al., arXiv:2010.07168). So a metal's formation energy can be about 0.1 eV too high for each Sn atom, as our fit to measured intermetallics also finds, with a wide scatter. That changes its energy above the hull only where elemental Sn is a competing phase."], "structure": {"cell": {"a": 4.69, "b": 12.261, "c": 14.719}, "sites": [["Ba", "2a", 0, 0, 0], ["Ba", "4i", 0, 0, 0.2843], ["Ag", "4h", 0, 0.1453, 0.5], ["Sn", "2d", 0.5, 0, 0.5], ["Sn", "8l", 0, 0.305, 0.1529], ["Sn", "8l", 0, 0.3348, 0.3745]], "relaxed_in": "r²SCAN", "starting_structure": "a calculated one from the Alexandria database"}, "values": {"sites": {"Sn1": {"isomer_shift_mm_per_s": 2.37, "quadrupole_splitting_mm_per_s": 1.0, "Vzz_1e21_V_per_m2": -11.9, "asymmetry": 0.34, "Vzz_axis": "along a"}, "Sn2": {"isomer_shift_mm_per_s": 2.48, "quadrupole_splitting_mm_per_s": -1.04, "Vzz_1e21_V_per_m2": 12.2, "asymmetry": 0.42, "Vzz_axis": "at 89° to its shortest bond (to Sn)"}, "Sn3": {"isomer_shift_mm_per_s": 2.35, "quadrupole_splitting_mm_per_s": -0.61, "Vzz_1e21_V_per_m2": 7.24, "asymmetry": 0.34, "Vzz_axis": "at 88° to its shortest bond (to Sn)"}}, "mean_isomer_shift_mm_per_s": 2.41}, "ground_state": {"method": "r²SCAN", "program": "dft", "energy_above_hull_meV_per_atom": 102, "magnetic_order": "none"}, "notes_on_the_results": {"notes": ["At Sn1, a coarser mesh of k-points changes the quadrupole splitting by 0.05 mm/s.", "By Löwdin's projections, Sn1's valence shell holds 1.58 s and 2.79 p electrons, of which the p orbital along the axis of Vzz holds 1.10 electrons, and the two across it 0.85 each on average; Sn2's valence shell holds 1.50 s and 2.58 p electrons, of which the p orbital along the axis of Vzz holds 0.80 electrons, and the two across it 0.89 each on average; Sn3's valence shell holds 1.49 s and 2.71 p electrons, of which the p orbital along the axis of Vzz holds 0.89 electrons, and the two across it 0.91 each on average. These counts move charge from anions to cations, so they compare only between sites with like neighbours, and to about 0.03 electron. In our tests such counts followed large changes of a gradient, but not always those of about 10%. In a few test crystals an s electron was worth about +3.6 mm/s of shift, and a p electron −0.4."]}, "run_times": {"this_property": ["r²SCAN single point with electric field gradients, 2 runs (14 atoms): 17 s (216 k-points) and 44 s (576 k-points) on 16 vCPUs (Intel Xeon).", "r²SCAN single point (14 atoms, 216 k-points): 11 s on 16 vCPUs (AMD EPYC).", "Together these used 19 vCPU-minutes."]}}